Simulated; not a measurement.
{"formula": "V2MoSn", "space_group": "P4/mmm", "property": "optical response and colour of a metal", "method": {"name": "r²SCAN", "program": "dft", "known_error": "In our tests on 21 metals, its reflectance near 633 nm missed the measured one by 4 percentage points in the median, but by 19 to 28 in copper, TiN and AuAl₂, and in an earlier test by 38 in VN."}, "notes": ["The spectrum is that of independent particles, without local fields or spin–orbit coupling. The free electrons' damping isn't calculated, but taken as 0.1 eV. The transitions between bands are smeared by 0.1 eV, and their lifetimes, which would smooth peaks and dips, are left out.", "A reflectance is a flat surface's at normal incidence, and the colour is that of its mirror reflection in daylight. They and ε are means over polarisations. The film is free-standing and has that mean ε, and the sunlight is AM1.5G. The sphere is far smaller than the wavelength, and a value for a range is a mean over photon energy. The dip is the lowest clear local minimum from 390 to 750 nm, and its place is only rough.", "These are the figures of the magnetic order that is given, and can change much with that order. The plasma energy and colour can be far off if the moments are false.", "The lowest plasmon is taken as the first energy at which ε₁ rises through zero with an ε₂ under 2, or under 5 if that zero is sharp. The strongest peak of energy loss can lie far higher. Over 8 eV ε₁ often grazes zero, so the plasmon can be many eV wide, and another zero could have counted. Its energy hasn't been tested against measurement.", "The remaining notes are on the crystal's structure and ground state.", "r²SCAN puts grey tin, the reference for Sn, about 0.1 eV per atom too far below white tin, the metal (against the real difference in Mehl et al., arXiv:2010.07168). So a metal's formation energy can be about 0.1 eV too high for each Sn atom, as our fit to measured intermetallics also finds, with a wide scatter. That changes its energy above the hull only where elemental Sn is a competing phase."], "caution": "The crystal's structure or ground state is in some doubt; see the notes after the results.", "structure": {"cell": {"a": 3.287, "c": 5.83}, "sites": [["V", "2g", 0, 0, 0.2223], ["Mo", "1c", 0.5, 0.5, 0], ["Sn", "1d", 0.5, 0.5, 0.5]], "relaxed_in": "r²SCAN", "starting_structure": "a calculated one from the Alexandria database"}, "values": {"unscreened_plasma_energy_of_free_electrons_eV": 3.63, "polarisation_of_plasmon_and_onset": "none, as they are those of the mean ε", "lowest_plasmon_eV": 19.43, "interband_onset_eV": null, "reflectance_percent": {"450 nm": 54, "550 nm": 56, "633 nm": 56, "650 nm": 56}, "permittivity_at_633_nm": {"ε1": 11, "ε2": 30}, "dip_in_reflectance": {"wavelength_nm": 460, "reflectance_percent": 54}, "interband_ε2": {"0.5 eV": 45, "0.75 eV": 40, "1 eV": 40, "1.25 eV": 32, "1.5 eV": 26, "2 eV": 30, "3 eV": 23, "5 eV": 14}, "colour_CIELAB": {"L*": 80, "a*": -1, "b*": 2, "C*": 2}, "sunlight_absorbed_by_an_opaque_piece_percent": 43, "daylight_through_a_10_nm_film_percent": 15, "width_of_hyperbolic_range_eV": 0.0, "absorption_of_a_small_sphere_in_water_um2_per_um3": {"400 to 700 nm": 8.8, "700 to 1350 nm": 3.9}, "mean_interband_ε2_from_800_to_2500_nm": 36}, "ground_state": {"method": "r²SCAN", "program": "dft", "energy_above_hull_meV_per_atom": 107, "magnetic_order": "ferromagnetic", "kind_of_order_is_decided_in_this_method": false}, "notes_on_the_results": {"notes": ["The mean ε₁ first rises through zero at 0.56 eV, but with an ε₂ of 50 that is too damped to count as a plasmon. The lowest zero that is sharp, or has little loss, is the plasmon at 19.43 eV.", "The mean ε₂ of the transitions between bands is already over 1 at 0.3 eV, the lowest energy that is looked at, so no onset is given. A clear window, in which it stays under 1 just above the plasmon, is looked for only where the plasmon lies under 5 eV.", "At 633 nm, depending on the polarisation, it reflects 58% across c and 52% along c, a contrast of 7 points by the unrounded values.", "The absorption of a small sphere of it in water has no strong, clear peak between 0.5 and 5 eV, but rises to 38 μm² per μm³ by 5 eV. The sphere's plasmon needs ε₁ near −3.5 and a small ε₂.", "From 2.77 eV to 3.57 eV, ε₁ is negative for one polarisation and positive for another, and that is the widest of several such stretches. But to count as hyperbolic it has to be larger in size than ε₂ in both, and no such range is 0.05 eV wide. Within that stretch it comes nearest at 3.50 eV, where ε is −3.0 + 21i across c and 4.9 + 34i along c.", "The remaining notes are on the crystal's structure and ground state.", "The magnetic order is undecided, since the lowest states are too close to rank with confidence. DFT often gives a metal weak moments that the real one lacks, so this one's may not be real."]}, "run_times": {"this_property": ["r²SCAN single point with independent-particle optics (4 atoms, 3,136 k-points, 1,568-point k-mesh for the optics, 65 bands, k·p interpolation between the k-points, spin-polarised): 3.9 min on 4 vCPUs (Intel Xeon)."]}}